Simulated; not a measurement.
{"formula": "Ca2AgSn3", "space_group": "Cm", "property": "orbital make-up of the electronic states", "method": {"name": "r²SCAN, with Löwdin's projections of the states", "program": "our DFT code", "known_error": "In our tests on 61 crystals, our DFT code and VASP agreed within 0.05 eV on a centre and 1 point on a share nine times in ten, but another choice of orbitals often changes a share by 10 to 60% of itself, and typically moves a centre by 0.1 eV, or by 0.3 for an early metal's d and 0.7 for a metal's p."}, "notes": ["Our DFT code projects the states on free atoms' orbitals, made orthogonal by Löwdin's method, and our own script averages over energy, so counts and shares are approximate.", "A shell's centre is the mean energy of the middle 80% of its filled states, over all its element's atoms, and its marks are the means around their 10% and 90% points. Its count includes its share of the bonds, so a formally empty shell has one too.", "Energies are from the Fermi level, and states are counted down to −12 eV, or −17 for Sn 5s and Sn 5p. A shell may have gaps between its marks, so its centre is a mean and needn't be a level. Weight in a distant band can pull a mark far out, and the centre too.", "Densities of states are of both spins, and are converged to about 5%, except beside narrow peaks and in dips. Those at the Fermi level are averaged over about 0.1 eV, so beside a steep edge they take in its tail.", "The rest of the states lies in shells that aren't named, such as most elements' outer s, or in no orbital, as between the atoms. Most metals' empty p shells aren't projected on, so their neighbours' counts and shares take in part of that weight.", "The empty d shell of Ca is projected on for the shares, and not for the counts.", "The d shell of Ca is wide enough to take in part of the neighbours' states, so its weight at the Fermi level can be too high.", "These states are calculated without spin–orbit coupling, which would split Sn 5p."], "values": {"filled_shells": {"Ag 4d": {"electrons_per_atom": 9.8, "centre_eV": -5.24, "lower_mark_eV": -5.7, "upper_mark_eV": -4.6}, "Sn 5s": {"electrons_per_atom": 1.6, "centre_eV": -7.49, "lower_mark_eV": -9.8, "upper_mark_eV": -2.5}, "Sn 5p": {"electrons_per_atom": 3.2, "centre_eV": -2.78, "lower_mark_eV": -6.5, "upper_mark_eV": -0.6}}, "states_at_the_fermi_level_per_eV_per_atom": 0.39, "mean_states_per_eV_per_atom_in_ranges_from_the_fermi_level": {"−1.5 to 0 eV": 0.41, "−0.3 to 0 eV": 0.42, "0 to 0.3 eV": 0.41, "0 to 1.5 eV": 0.49}, "shares_at_the_fermi_level_percent": {"Sn 5p": 49, "Ca 3d": 28, "Sn 5s": 10, "Ag 4d": 2, "the rest": 11}, "states_at_the_fermi_level_per_eV_per_atom_of_its_element": {"Ca 3d": 0.33, "Ag 4d": 0.045, "Sn 5s": 0.077, "Sn 5p": 0.38}}, "structure": {"cell": {"a": 11.283, "b": 5.001, "c": 7.494, "beta": 131.31}, "sites": [["Ca", "2a", 0, 0, 0], ["Ca", "2a", 0.0881, 0, 0.5928], ["Ag", "2a", 0.3723, 0, 0.1903], ["Sn", "2a", 0.3791, 0, 0.5849], ["Sn", "2a", 0.6888, 0, 0.402], ["Sn", "2a", 0.7164, 0, 0.0191]], "relaxed_in": "r²SCAN", "starting_structure": "a calculated one from the Alexandria database"}, "ground_state": {"method": "r²SCAN", "program": "our DFT code", "energy_above_hull_meV_per_atom": 80, "magnetic_order": "none"}, "notes_on_the_results": {"notes": ["Within 1.5 eV of the Fermi level the density of states, per eV and atom and averaged over about 0.1 eV, is highest (0.61) at +1.45 eV. Within 1.5 eV of the Fermi level it is lowest (0.33) at the lower end of that range."]}, "run_times": {"this_property": ["Our DFT code, r²SCAN single point with density of states, 2 runs (6 atoms, 8×8×8 k-mesh, 15×15×15 k-mesh for the density of states): 58 s to 3.0 min each on 16 vCPUs.", "Of these, the runs added for the analysis of the shells (methods run: r²SCAN) used 15 vCPU-minutes.", "Of these, the runs added for the analysis of the Fermi level (methods run: r²SCAN) used 49 vCPU-minutes.", "A calculation may also rest on runs that weren't added for it."]}}